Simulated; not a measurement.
{"formula": "SrNi4Si4", "space_group": "P4_2/nmc", "property": "orbital make-up of the electronic states", "method": {"name": "r²SCAN, with Löwdin's projections of the states", "program": "our DFT code", "known_error": "In our tests on 61 crystals, our DFT code and VASP agreed within 0.05 eV on a centre and 1 point on a share nine times in ten, but another choice of orbitals often changes a share by 10 to 60% of itself, and typically moves a centre by 0.1 eV, or by 0.3 for an early metal's d and 0.7 for a metal's p."}, "notes": ["Our DFT code projects the states on free atoms' orbitals, made orthogonal by Löwdin's method, and our own script averages over energy, so counts and shares are approximate.", "A shell's centre is the mean energy of the middle 80% of its filled states, over all its element's atoms, and its marks are the means around their 10% and 90% points. Its count includes its share of the bonds, so a formally empty shell has one too.", "Energies are from the Fermi level, and states are counted down to −12 eV, or −17 for Si 3p. A shell may have gaps between its marks, so its centre is a mean and needn't be a level. Weight in a distant band can pull a mark far out, and the centre too.", "Densities of states are of both spins, and are converged to about 5%, except beside narrow peaks and in dips. Those at the Fermi level are averaged over about 0.1 eV, so beside a steep edge they take in its tail.", "The rest of the states lies in shells that aren't named, such as most elements' outer s, or in no orbital, as between the atoms. Most metals' empty p shells aren't projected on, so their neighbours' counts and shares take in part of that weight.", "The empty d shell of Sr is projected on for the shares, and not for the counts.", "The d shell of Sr is wide enough to take in part of the neighbours' states, so its weight at the Fermi level can be too high."], "values": {"filled_shells": {"Ni 3d": {"electrons_per_atom": 8.9, "centre_eV": -2.46, "lower_mark_eV": -4.2, "upper_mark_eV": -1.1}, "Si 3p": {"electrons_per_atom": 3.1, "centre_eV": -4.11, "lower_mark_eV": -7.8, "upper_mark_eV": -0.9}}, "states_at_the_fermi_level_per_eV_per_atom": 0.36, "mean_states_per_eV_per_atom_in_ranges_from_the_fermi_level": {"−1.5 to 0 eV": 0.63, "−0.3 to 0 eV": 0.4, "0 to 0.3 eV": 0.36, "0 to 1.5 eV": 0.29}, "shares_at_the_fermi_level_percent": {"Ni 3d": 49, "Si 3p": 31, "Sr 4d": 9, "the rest": 11}, "states_at_the_fermi_level_per_eV_per_atom_of_its_element": {"Sr 4d": 0.29, "Ni 3d": 0.39, "Si 3p": 0.25}}, "structure": {"origin_choice": 2, "cell": {"a": 5.666, "c": 7.895}, "sites": [["Sr", "2a", 0.75, 0.25, 0.75], ["Ni", "8g", 0.25, 0.021, 0.6304], ["Si", "8g", 0.25, 0.0434, 0.9228]], "relaxed_in": "r²SCAN", "starting_structure": "a calculated one from the Alexandria database"}, "ground_state": {"method": "r²SCAN", "program": "our DFT code", "energy_above_hull_meV_per_atom": 66, "magnetic_order": "none"}, "notes_on_the_results": {"notes": ["Within 1.5 eV of the Fermi level the density of states, per eV and atom and averaged over about 0.1 eV, is highest (1.04) at the lower end of that range. Within 1.5 eV of the Fermi level it is lowest (0.18) at +0.60 eV."]}, "run_times": {"this_property": ["Our DFT code, r²SCAN single point with density of states, 2 runs (18 atoms, 245 k-points, 1,296-point k-mesh for the density of states): 29 to 38 s each on 16 vCPUs (AMD EPYC).", "Of these, the runs added for the analysis of the shells (methods run: r²SCAN) used 10 vCPU-minutes.", "Of these, the runs added for the analysis of the Fermi level (methods run: r²SCAN) used 7.7 vCPU-minutes.", "A calculation may also rest on runs that weren't added for it."]}}